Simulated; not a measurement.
{"formula": "LiNpNSe", "space_group": "R-3m", "property": "electric field gradients and quadrupole couplings", "method": {"name": "r²SCAN", "program": "dft", "known_error": "In our tests on 74 crystals, none a known magnet or with a U, 83 quadrupole couplings lay typically 10% from the measured ones, but small ones can be far off, and in four salts with nearly degenerate d orbitals Fe's Mössbauer splittings were mostly 1.6 to 3 times too large."}, "notes": ["The gradients are for atoms at rest. Vzz is the tensor's principal value of largest size. A coupling is the size of eQVzz/h, for the isotope's tabulated quadrupole moment Q (Stone, IAEA, INDC(NDS)-0833, 2021).", "Spin–orbit coupling is left out, which can move the gradients at and beside Np. In our tests it moved some heavy elements' by next to nothing, and Bi's in Bi₂Se₃ by over half.", "The gradients are those of the magnetic state, whose order, uneven filling of the orbitals or slight distortion can give a site a gradient or an asymmetry that the structure's symmetry forbids. Where it makes a site's atoms differ, the largest is given. An NQR line leaves out the hyperfine field of that order, which would split it.", "The remaining notes are on the crystal's structure and ground state.", "A partly filled 5f shell has several states in r²SCAN, and a calculation can end in one that is up to 0.1 eV per atom above the lowest, with another gap and another ranking of the magnetic orders.", "The ground state's moments on neptunium are the spins alone, without the orbital moments that spin–orbit coupling brings. The real moments on neptunium, and their order, may be quite different, or they may vanish.", "r²SCAN puts the filled 5f levels of neptunium too high and the empty ones too low, so the real gap may be much wider than r²SCAN's.", "With spin–orbit coupling a gap in r²SCAN is usually too narrow, so it needn't be nearer the real one than the gap without.", "r²SCAN can choose the wrong magnetic order, or give one to a crystal that really has none."], "values": {"sites": {"Li": {"Vzz_1e21_V_per_m2": 0.025, "asymmetry": 0.0, "isotope": "7Li", "quadrupole_coupling_size_MHz": 0.024, "highest_NQR_line_MHz": 0.012}, "Np": {"Vzz_1e21_V_per_m2": null}, "N": {"Vzz_1e21_V_per_m2": -0.017, "asymmetry": 0.0, "Vzz_axis": "along c (towards a neighbouring Np)", "isotope": "14N", "quadrupole_coupling_size_MHz": 0.0083, "highest_NQR_line_MHz": 0.0062}, "Se": {"Vzz_1e21_V_per_m2": 4.24, "asymmetry": 0.0}}}, "structure": {"cell": {"a": 3.904, "c": 31.591}, "sites": [["Li", "6c", 0, 0, 0.1938], ["Np", "6c", 0, 0, 0.378], ["N", "6c", 0, 0, 0.3054], ["Se", "6c", 0, 0, 0.1104]], "relaxed_in": "r²SCAN", "starting_structure": "a calculated one from the Alexandria database"}, "ground_state": {"method": "r²SCAN", "program": "dft", "energy_above_hull_meV_per_atom": 37, "magnetic_order": "antiferromagnetic"}, "notes_on_the_results": {"notes": ["In 10²¹ V/m², Vzz comes out as +11.2 (asymmetry 0.00) at Np. That isn't given as a value, since the f shell may be partly filled, and this calculation can't be relied on for which of its orbitals are filled.", "By Löwdin's projections, N's p orbital along the axis of Vzz holds 1.32 electrons, and the two across it 1.33 each on average. These counts move charge from anions to cations, so they compare only between sites with like neighbours, and to about 0.03 electron. In our tests an imbalance of under 0.2 electron followed the gradient poorly."]}, "run_times": {"this_property": ["r²SCAN single point with electric field gradients (8 atoms, 338 k-points, spin-polarised): 2.0 min on 4 vCPUs (Intel Xeon).", "r²SCAN single point (8 atoms, 338 k-points, spin-polarised): 1.9 min on 4 vCPUs (Intel Xeon).", "Together these used 16 vCPU-minutes."]}}